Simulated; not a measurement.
{"material": "amorphous Zr₂Al₂O₇", "defect": "interstitial F", "method": "These results are calculated by density functional theory, in the hybrid HSE06 unless a key names another functional. The film is modelled by 6 periodic cells, with no surface, which were chosen from 8 for a low energy and a wide gap. First the learned potential PET-MAD-S 1.6 quenched them from the melt at about 60 K/ps, with springs to keep hot anions from pairing. r²SCAN then aged each by keeping whichever of over 100 local disturbances lowered it, and r²SCAN+rVV10 relaxed it to zero stress. Plain r²SCAN then relaxed its atoms once more. Each site is a random hollow of a cell. The film only relaxes about the defect, and isn't melted or annealed with it, so an impurity that was there during growth may be bonded otherwise. The search can move the defect by a bond or more, and to another place at each charge. Our plane-wave PAW DFT code relaxed each charge at fixed volume and spin, first in r²SCAN (500 eV) from distorted starts and from the neighbouring charges' structures, and then in HSE06 (450 eV) from the best of those, at Γ. Spin–orbit coupling and zero-point motion are left out. Charged cells have Kumagai and Oba's correction, and vertical levels that of Gake et al., both in our own code, with the film's dielectric constants from perturbation theory in r²SCAN, at Γ in one to three of its cells.", "known_error": "In our tests, mostly on vacancies, H and main-group guests in oxides and nitrides, a site's thermodynamic level in HSE06 moved by 0.05 eV in VASP at the same structures (root mean square), by 0.2 in a cell four times as large, and by 0.2 with 60% more starts, which moved a mean of six sites by 0.1. Most hardly moved, and a few by 1 eV or more. Those starts moved HSE06's vertical levels by 0.4 eV, and formation energies in both HSE06 and r²SCAN by 0.2, apart from two sites in Si₃N₄. Where we compared them, HSE06's gaps of such cells lay from about 1.5 eV under measured ones (SiO₂ and AlN) to about 1 over (Nb₂O₅), so whether a level near an edge is in a real film's gap isn't settled.", "check_against_measurements": "In HSE06, eleven vertical levels in amorphous oxides were 0.9 eV from measured absorption, photoemission and detrapping energies (root mean square), which misses our bar of 0.6, though an absorption also has the attraction that these leave out. The error in a change was 1.2 eV, against 2.1 for predicting none. HSE06's thermodynamic levels in two silicate glasses failed against redox potentials in melts: under 80% of pairs were in order, and changes were worse than predicting none. A melt compensates each charge and these cells don't, and the errors follow the defect's charge, by about 1 eV for each unit.", "definitions": "A level is the Fermi level at which two relaxed charges are equal in energy, whatever barrier lies between them. A vertical level keeps the atoms of its first charge, and has no attraction between electron and hole. Each method's edges are its own highest filled and lowest empty levels of the same cell with nothing added. They can be tail states, and they and the film's own traps can lie on the miscoordinated atoms that a fast quench leaves. U is the level at which a charge gains an electron less that at which it loses one. It is given only at sites where every carrier is on or beside the defect, so its mean needn't be the difference of the mean levels. A carrier counts as spread if under about half of it lies in a sphere of 15 atoms' volume. So small a cell can't hold a shallow, hydrogen-like state. A state with no unpaired electron is spin-restricted. Each method has its own state of each charge, which is the lowest that it found, except that one with a spread carrier has to be 0.7 eV lower to count, and one with a carrier trapped elsewhere 0.5 eV. Charges that weren't tried can be lower, as the film itself can trap further carriers. A bond is any contact within 0.45 Å of the covalent radii's sum that no third atom bridges at over 80°. Formation energies have the Fermi level at the method's own valence edge, and exchange atoms with F₂ molecules. They leave out what the glass itself gained, where undoing the defect shows a gain. An atom's spin or share is that in its Voronoi cell.", "charges_tried": ["0", "−1"], "site": "1 of 6", "place_angstrom": [9.53, 6.14, 6.84], "the_host_cells_atoms_by_number_of_bonds_in_r2scan": {"Al": {"4": 6, "5": 12, "6": 2}, "O": {"3": 49, "4": 20, "5": 1}, "Zr": {"5": 1, "6": 5, "7": 11, "8": 3}}, "structure_before_relaxing_made_from_the_r2scan_host": {"lattice_angstrom": [[10.687, 0.014, -0.02], [0.013, 10.925, -0.003], [-0.019, -0.003, 10.468]], "positions_angstrom": {"Al1": [6.76, 8.61, 7.38], "Al2": [6.93, 5.65, 7.02], "Al3": [1.57, 10.05, 5.78], "Al4": [-0.47, 3.11, 3.59], "Al5": [4.49, 10.68, 9.73], "Al6": [6.2, 10.56, 2.06], "Al7": [4.22, 9.47, 6.69], "Al8": [9.28, 9.75, 7.52], "Al9": [1.66, 5.19, 5.63], "Al10": [7.29, 9.53, 4.71], "Al11": [7.59, 9.87, 10.31], "Al12": [4.49, 6.7, 8.56], "Al13": [7.41, 6.09, 4.16], "Al14": [9.52, 4.32, 1.08], "Al15": [3.92, 2.64, 0.07], "Al16": [1.07, 5.98, 2.55], "Al17": [9.47, 0.79, 5.26], "Al18": [6.32, 3.26, 4.87], "Al19": [4.49, 6.58, 5.16], "Al20": [0.92, 8.93, 2.6], "O21": [3.4, 10.61, 5.44], "O22": [5.0, 8.1, 7.64], "O23": [8.96, 2.8, 2.08], "O24": [4.42, 8.3, 1.84], "O25": [9.03, 2.48, 4.87], "O26": [7.28, 6.44, 2.33], "O27": [1.85, 5.67, 0.85], "O28": [8.64, 0.37, 6.73], "O29": [8.76, 5.89, 5.44], "O30": [1.59, 9.46, 4.12], "O31": [7.3, 7.07, 8.02], "O32": [1.84, 4.18, 7.26], "O33": [-0.1, 4.56, 2.58], "O34": [3.35, 9.39, 9.82], "O35": [4.6, 3.74, 5.22], "O36": [5.9, 10.43, 0.28], "O37": [7.5, 9.87, 8.48], "O38": [0.56, 0.66, 5.73], "O39": [7.86, 1.96, 8.69], "O40": [0.34, 3.85, 5.24], "O41": [8.67, 10.65, 4.12], "O42": [4.57, 6.05, 3.49], "O43": [3.37, 0.95, -0.08], "O44": [6.15, 1.55, 5.48], "O45": [7.76, 4.23, 10.83], "O46": [3.23, 2.04, 6.56], "O47": [9.56, 6.17, 0.76], "O48": [4.72, 6.81, 10.28], "O49": [3.39, 5.73, 6.22], "O50": [5.83, 9.82, 3.61], "O51": [10.38, 10.58, 8.75], "O52": [10.85, 1.46, 3.15], "O53": [6.22, 6.38, 5.51], "O54": [2.86, 2.98, 1.46], "O55": [1.32, 1.43, 8.67], "O56": [3.83, 11.28, 2.9], "O57": [-0.14, 3.57, 10.28], "O58": [8.04, 7.96, 3.96], "O59": [2.02, 7.59, 2.29], "O60": [8.65, 0.41, 0.11], "O61": [5.28, 2.63, 3.27], "O62": [5.44, 5.22, 8.05], "O63": [10.5, 7.3, 3.24], "O64": [6.11, 9.84, 6.15], "O65": [4.06, 8.25, 5.14], "O66": [10.73, 9.19, 6.3], "O67": [0.7, 6.62, 6.08], "O68": [2.1, 5.26, 3.86], "O69": [5.67, 2.58, 10.62], "O70": [5.45, 2.52, 7.94], "O71": [8.13, 8.13, -0.07], "O72": [1.08, 8.46, 9.91], "O73": [8.28, 4.87, 8.16], "O74": [7.13, 3.94, 6.31], "O75": [0.46, 0.96, 0.63], "O76": [10.11, 9.51, 1.95], "O77": [4.85, 10.79, 8.02], "O78": [7.09, 1.13, 2.26], "O79": [2.7, 6.63, 8.82], "O80": [5.02, 4.55, 1.55], "O81": [10.09, 2.78, 7.62], "O82": [0.17, 5.92, 8.7], "O83": [8.25, 8.75, 6.21], "O84": [7.69, 9.65, 1.75], "O85": [3.33, 3.76, 9.31], "O86": [1.99, 10.05, 1.59], "O87": [2.6, 2.41, 3.89], "O88": [2.4, 9.23, 7.21], "O89": [7.17, 4.32, 3.7], "O90": [9.74, 8.08, 8.17], "Zr91": [3.94, 3.85, 7.23], "Zr92": [2.01, 1.23, 2.18], "Zr93": [6.78, 3.53, 9.09], "Zr94": [1.47, 4.69, 9.6], "Zr95": [6.59, 0.8, 7.35], "Zr96": [9.14, 0.49, 2.08], "Zr97": [9.2, 3.98, 6.33], "Zr98": [3.71, 4.08, 3.12], "Zr99": [3.67, 9.29, 3.45], "Zr100": [9.92, 1.6, 9.38], "Zr101": [9.8, 7.68, 5.22], "Zr102": [2.82, 7.72, 0.36], "Zr103": [8.96, 6.59, 9.25], "Zr104": [1.26, 2.2, 6.86], "Zr105": [5.43, 6.49, 1.69], "Zr106": [4.16, 1.43, 4.74], "Zr107": [1.51, 10.52, 9.91], "Zr108": [8.81, 7.86, 1.89], "Zr109": [6.8, 3.1, 1.9], "Zr110": [1.06, 7.73, 7.9], "F111": [9.53, 6.14, 6.84]}}, "gap_in_hse06_ev": 5.54, "gap_in_r2scan_ev": 4.32, "levels": [{"charges": "0/−1", "above_valence_edge_in_hse06_ev": 1.19, "below_conduction_edge_in_hse06_ev": 4.35, "above_valence_edge_in_r2scan_ev": 0.45, "notes_on_hse06": ["Here a carrier lies mainly on the film's atoms beyond the defect's first neighbours at charge 0, in a trap that the film has anyway or that the defect made."]}], "states_in_hse06": [{"charge": "0", "unpaired_electrons": 1, "carriers": "some trapped elsewhere in the film", "lowest_of_the_charges_tried_at_fermi_levels": "below 1.19 eV", "formation_energy_in_hse06_ev": -0.84, "formation_energy_in_r2scan_ev": -1.2, "bonds_of_the_added_F": "Zr at 2.16, Zr at 2.19, Zr at 2.43 Å", "atoms_with_most_spin": [{"atom": "O51", "spin": 0.53, "from_the_added_atom_angstrom": 5.0, "bonds": "Al at 1.98, Zr at 2.14, Zr at 2.21 Å"}, {"atom": "O55", "spin": 0.46, "from_the_added_atom_angstrom": 6.0, "bonds": "Zr at 2.15, Zr at 2.19, Zr at 2.22 Å"}], "unpaired_electrons_tried_in_either_method": [1], "starts": {"HSE06": 2, "r²SCAN": 13}, "largest_force_ev_per_angstrom": 0.035, "relaxed_positions_of_atoms_that_moved_over_0.15_angstrom": {"Al13": [7.39, 5.95, 4.06], "O29": [9.02, 5.59, 4.66], "O31": [7.17, 7.1, 8.17], "O51": [10.48, 10.68, 8.68], "O55": [1.2, 1.26, 8.54], "O73": [8.14, 4.82, 8.37], "O74": [7.22, 4.06, 6.27], "O89": [6.98, 4.24, 3.64], "O90": [9.78, 8.26, 8.35], "Zr97": [9.25, 4.15, 6.33], "Zr101": [9.73, 7.51, 5.19], "Zr104": [1.2, 2.28, 6.65], "F111": [9.07, 6.28, 6.84]}}, {"charge": "−1", "unpaired_electrons": 0, "lowest_of_the_charges_tried_at_fermi_levels": "above 1.19 eV", "formation_energy_in_hse06_ev": 0.35, "formation_energy_in_r2scan_ev": -0.75, "correction_included_in_hse06_ev": 0.0, "bonds_of_the_added_F": "Al at 2.17, Zr at 2.18, Zr at 2.19, Zr at 2.47 Å", "unpaired_electrons_tried_in_either_method": [0], "starts": {"HSE06": 1, "r²SCAN": 8}, "largest_force_ev_per_angstrom": 0.029, "relaxed_positions_of_atoms_that_moved_over_0.15_angstrom": {"Al13": [7.4, 5.94, 4.05], "O29": [9.03, 5.59, 4.62], "O31": [7.17, 7.1, 8.19], "O73": [8.12, 4.82, 8.4], "O74": [7.25, 4.06, 6.26], "O89": [6.98, 4.24, 3.63], "Zr97": [9.29, 4.13, 6.28], "Zr101": [9.72, 7.51, 5.2], "F111": [8.99, 6.24, 6.81]}}]}